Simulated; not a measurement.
{"formula": "Hf3AuC2", "space_group": "P6_3/mmc", "property": "Bader charges", "method": {"name": "r²SCAN, with Bader's analysis of the density", "program": "our DFT code", "known_error": "In our tests on over 100 crystals, our DFT code's and VASP's mean charges of an element differed by 0.01 e in the median, and by about 0.3 e at most, in perchlorates, where our DFT code's match a calculation with all the electrons."}, "notes": ["Sites are numbered by element in the order of the structure's list, and are given only where an element's atoms differ by 0.05 e or more.", "A Bader charge is not an oxidation state: in a salt it's usually smaller, and in an alloy it also counts how the atoms share the space.", "Our own script averages the atoms' charges, and gives any maximum of the density on a bond between two like atoms of a non-metal or metalloid to those atoms.", "Electrons between the atoms, as in an electride, count as an atom's unless the density has a maximum there.", "The values leave out spin–orbit coupling."], "values": {"mean_charges_e": {"Hf": 1.9, "Au": -1.37, "C": -2.17}, "charges_of_unlike_sites_e": {"Hf1": 1.99, "Hf2": 1.86}, "mean_basin_volumes_Å3": {"Hf": 12.3, "Au": 25.8, "C": 14.0}}, "structure": {"cell": {"a": 3.291, "c": 19.315}, "sites": [["Hf", "2a", 0, 0, 0], ["Hf", "4f", "1/3", "2/3", 0.1342], ["Au", "2b", 0, 0, 0.25], ["C", "4f", "1/3", "2/3", 0.5715]], "relaxed_in": "r²SCAN", "starting_structure": "a calculated one, made by putting other elements into a structure from the Materials Project or the Crystallography Open Database and relaxing it with the learned potential PET-OMat"}, "ground_state": {"method": "r²SCAN", "program": "our DFT code", "energy_above_hull_meV_per_atom": 16, "magnetic_order": "none"}, "run_times": {"this_property": ["Our DFT code, r²SCAN single point with Bader charges (12 atoms, 675 k-points): 41 s on 4 vCPUs (AMD EPYC)."]}}